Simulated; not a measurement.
{"guest": "Ni", "face": "ε-TaN(10-11)", "about": "Ni in place of N, from the face inwards. That bears on whether it gathers at the face of a growing film of TaN, or is buried in it. The face was cut from the crystal with a = 5.21, c = 2.91 Å, with N outermost.", "method": "Plane-wave PAW DFT in VASP 6.6.1, with its usual datasets at 450 eV. rev-vdW-DF2 made the structures, from the proposals of the learned potential PET-MAD. RPBE, BEEF-vdW and r²SCAN+rVV10 are single points on those, with all lengths scaled to each one's own lattice. The face is an ideal one, in a small cell with no other defect, and energies are electronic unless they say otherwise. The slab is Ta45N45, 11.6 Å thick with its lowest 33 atoms held, in a cell of 0.84 nm² by 25.2 Å. Its k-mesh is 2×2 shifted for structures and 4×4 shifted for energies, which are extrapolated from a Gaussian smearing of 0.2 eV, and have a dipole correction. The slab's runs have no spin, and each state was tested for a magnet from one start in rev-vdW-DF2. Against rev-vdW-DF2's, lengths are +0.8% in RPBE, +0.4% in BEEF-vdW, -0.2% in r²SCAN+rVV10. The guest is counted from ferromagnetic solid Ni, and the atom that it replaces from NH3 less 3/2 H2, in the gas, which needn't be in equilibrium with this compound.", "search": "One N atom was replaced in each of 4 of its planes. At each site, PET-MAD relaxed 32 starts up to 1.5 Å off the site, and DFT the lowest one or two that stayed within 2.4 Å of it and left the other atoms on theirs. Any structure in which whole planes of the film had slid was set aside, even if lower, since these values are for the unfaulted film. The guest may be lower between the atoms, on top of the face, or where a neighbour has filled the site, none of which is sought here, and nor is any barrier.", "known_errors": ["Our check against measurements, mostly quoted ones, had only lone atoms in pure metals, with no halogen and only two on a lattice site. It added the interstitials' zero-point energies. For the deepest H's energy against the enthalpy of solution in the bulk, in 14 cases (H), rev-vdW-DF2 was off by a mean 0.11 eV (24% of their mean size), and by 21% in the changes between them, which met our mark. The first figure is 42% in RPBE, 52% in BEEF-vdW and 23% in r²SCAN+rVV10. For the face's state against the deepest, beside the enthalpy of segregation, in 15 cases (C, S, Si and H), rev-vdW-DF2 was off by a mean 0.29 eV (23% of their mean size), and by 56% in the changes between them, which missed our mark. The first figure is 25% in RPBE, 25% in BEEF-vdW and 30% in r²SCAN+rVV10. Those on a lattice site were off by 0.70 eV (50%) and 0.75 eV (79%), against measurements that we had marked beforehand as weak.", "In random samples, the differences between a case's states and tops moved by a mean 0.01 eV (1% of their mean size) and at most 0.10 eV, in 174 cases, with two more k-points each way in rev-vdW-DF2. Lone atoms' formation energies then moved by a mean 0.01 eV (1% of their mean size) and at most 0.14 eV, in 171 cases. The Bader charges' grid wasn't tested.", "Our DFT code, a second code with its own datasets, differed on the energies between states and tops by a mean 0.02 eV (1% of their mean size) and at most 0.14 eV, in 122 cases, and in r²SCAN+rVV10 by a mean 0.02 eV (1% of their mean size) and at most 0.15 eV, in 122 cases. It didn't repeat the formation energies.", "On lattice sites, a larger slab moved those differences in rev-vdW-DF2 by a mean 0.11 eV (13% of their mean size) and at most 0.53 eV, in 18 cases, and the formation energies by a mean 0.09 eV (5% of their mean size) and at most 0.59 eV, in 20 cases.", "Between the atoms, a larger slab moved those differences in rev-vdW-DF2 by a mean 0.08 eV (4% of their mean size) and at most 0.37 eV, in 9 cases, and the formation energies by a mean 0.05 eV (4% of their mean size) and at most 0.20 eV, in 9 cases.", "With three times the starts, on the same potential, 1 of 119 states and 1 of 15 tops were new or over 0.05 eV lower."], "sites": [{"site_under_the_outermost_atoms_Å": 0.0, "the_guest_lies": "in the site", "formation_energy_eV": {"rev-vdW-DF2": 2.22, "RPBE": 1.71, "BEEF-vdW": 1.99, "r²SCAN+rVV10": 2.52, "range": "0.81 eV, 38% of their mean size", "signs": "agree"}, "energy_over_that_at_4.8_Å_eV": {"rev-vdW-DF2": -3.38, "RPBE": -3.22, "BEEF-vdW": -3.37, "r²SCAN+rVV10": -3.41, "range": "0.19 eV, 6% of their mean size", "signs": "agree"}, "in_rev-vdW-DF2": {"move_off_the_site_Å": 0.74, "height_over_the_clean_face's_outermost_atoms_Å": 0.71, "nearest_neighbours_Å": {"Ta": [2.43, 2.46, 2.51], "N": [2.93]}, "bader_charge_e": -0.68, "largest_move_of_a_film_atom_Å": 0.07, "it_and_its_neighbours_Å": "Ni 0.00 0.00 0.71; Ta -0.06 -2.07 -0.58; Ta 1.81 0.47 -0.89; Ta -1.50 0.42 -1.26; N -0.76 2.37 -0.84"}}, {"site_under_the_outermost_atoms_Å": 0.8, "the_guest_lies": "beside or over the vacancy, rather than in it", "formation_energy_eV": {"rev-vdW-DF2": 1.86, "RPBE": 1.27, "BEEF-vdW": 1.61, "r²SCAN+rVV10": 2.02, "range": "0.75 eV, 44% of their mean size", "signs": "agree"}, "energy_over_that_at_4.8_Å_eV": {"rev-vdW-DF2": -3.74, "RPBE": -3.65, "BEEF-vdW": -3.76, "r²SCAN+rVV10": -3.91, "range": "0.26 eV, 7% of their mean size", "signs": "agree"}, "in_rev-vdW-DF2": {"move_off_the_site_Å": 1.19, "height_over_the_clean_face's_outermost_atoms_Å": 0.23, "nearest_neighbours_Å": {"N": [2.11], "Ta": [2.47, 2.47, 2.62, 2.85]}, "bader_charge_e": -0.58, "largest_move_of_a_film_atom_Å": 0.15, "it_and_its_neighbours_Å": "Ni 0.00 0.00 0.23; N 0.50 -2.04 0.02; Ta -1.04 -1.59 -1.34; Ta 1.43 1.87 -0.52; Ta -1.95 1.37 -0.87; Ta 2.21 -1.42 -0.88"}}, {"site_under_the_outermost_atoms_Å": 2.4, "the_guest_lies": "in the site", "formation_energy_eV": {"rev-vdW-DF2": 4.79, "RPBE": 4.22, "BEEF-vdW": 4.61, "r²SCAN+rVV10": 5.03, "range": "0.81 eV, 17% of their mean size", "signs": "agree"}, "energy_over_that_at_4.8_Å_eV": {"rev-vdW-DF2": -0.81, "RPBE": -0.7, "BEEF-vdW": -0.75, "r²SCAN+rVV10": -0.9, "range": "0.20 eV, 25% of their mean size", "signs": "agree"}, "in_rev-vdW-DF2": {"move_off_the_site_Å": 0.5, "height_over_the_clean_face's_outermost_atoms_Å": -1.97, "nearest_neighbours_Å": {"N": [2.14], "Ta": [2.24, 2.26, 2.3, 2.49, 2.55, 2.79]}, "bader_charge_e": -0.82, "largest_move_of_a_film_atom_Å": 0.53, "it_and_its_neighbours_Å": "Ni 0.00 0.00 -1.97; N 0.45 0.78 -0.03; Ta 0.49 -1.27 -0.19; Ta 1.57 0.48 -3.53; Ta -1.19 1.77 -1.10; Ta -0.41 -2.30 -2.84; Ta -1.88 0.25 -3.67; Ta 2.09 1.55 -0.96"}}, {"site_under_the_outermost_atoms_Å": 4.8, "the_guest_lies": "in the site", "formation_energy_eV": {"rev-vdW-DF2": 5.6, "RPBE": 4.93, "BEEF-vdW": 5.37, "r²SCAN+rVV10": 5.93, "range": "1.00 eV, 18% of their mean size", "signs": "agree"}, "in_rev-vdW-DF2": {"move_off_the_site_Å": 0.33, "height_over_the_clean_face's_outermost_atoms_Å": -4.67, "nearest_neighbours_Å": {"Ta": [2.18, 2.32, 2.32, 2.43, 2.47]}, "bader_charge_e": -0.95, "largest_move_of_a_film_atom_Å": 0.34, "it_and_its_neighbours_Å": "Ni 0.00 0.00 -4.67; Ta 1.64 0.58 -5.99; Ta -1.15 1.69 -3.58; Ta 0.39 -1.10 -2.66; Ta -0.49 -2.30 -5.30; Ta -1.94 0.31 -6.17"}}], "run_times": ["rev-vdW-DF2 single points on a crystal at several volumes in VASP, 2 runs (1 to 6 atoms): 356 to 472 s each on 16 vCPUs (AMD EPYC).", "RPBE single points on a crystal at several volumes in VASP, 2 runs (1 to 6 atoms): 41 to 100 s each on 16 vCPUs (AMD EPYC).", "BEEF-vdW single points on a crystal at several volumes in VASP, 2 runs (1 to 6 atoms): 380 to 478 s each on 16 vCPUs (AMD EPYC).", "r²SCAN+rVV10 single points on a crystal at several volumes in VASP, 2 runs (1 to 6 atoms): 106 to 345 s each on 16 vCPUs (AMD EPYC, Intel Xeon).", "a search with the learned potential PET-MAD, 5 runs (90 atoms): 64 to 92 s each on 16 vCPUs (AMD EPYC, Intel Xeon).", "rev-vdW-DF2 relaxation of a slab in VASP, with the learned potential PET-MAD choosing the steps, 8 runs (90 atoms): 630 to 1,904 s each on 16 vCPUs (AMD EPYC, Intel Xeon).", "rev-vdW-DF2 single point on a slab in VASP, with Bader's charges by critic2, 5 runs (90 atoms): 1,184 to 1,787 s each on 16 vCPUs (AMD EPYC, Intel Xeon).", "RPBE, BEEF-vdW and r²SCAN+rVV10 single points on a slab in VASP, 5 runs (90 atoms): 4,485 to 7,640 s each on 16 vCPUs (AMD EPYC, Intel Xeon).", "rev-vdW-DF2 test for spin in VASP, 5 runs (90 atoms): 1,275 to 4,986 s each on 16 vCPUs (AMD EPYC, Intel Xeon).", "rev-vdW-DF2 relaxation of a molecule, and its single points in four functionals, in VASP, 2 runs (2 to 4 atoms): 132 to 197 s each on 16 vCPUs (AMD EPYC, Intel Xeon)."]}